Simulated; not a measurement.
{"formula": "SrAs2O6", "space_group": "P-31m", "property": "lattice thermal conductivity", "of": {"temperature_K": 300}, "method": {"name": "the phonons' Boltzmann equation with three-phonon, four-phonon and isotope scattering, and wave-like tunnelling between branches, on forces from r²SCAN", "program": "The DFT code, phono3py 4.13 and FourPhonon 1.3, with our own scripts for the force constants", "known_error": "In our test of r²SCAN near 300 K on 44 crystals that are bonded in three dimensions, it lay typically 13% above single crystals' measured values and 50% above polycrystals', and one in ten was off by a factor of 2."}, "notes": ["The crystal is taken as perfectly ordered, and any mixing of its elements on one kind of site, as in a solid solution, would usually lower the conductivity, and greatly if their masses differ widely.", "The conductivity is a mean over directions, for the perfect lattice as it is at 0 K, whether or not that survives to this temperature.", "The force constants were fitted to the forces in 100 randomly displaced supercells, with Born charges found by perturbation theory with r²SCAN.", "The strongest bonds set the cubic forces' share, which says little of a loosely held atom.", "The carriers' medians are weighted by the heat that each mode carries, and that of the free path needn't be the product of the other two. These medians follow whichever modes still carry the heat, so more scattering can raise them.", "The carriers' speed along a direction is only its part that way, and the figures that name no direction are of the mean.", "Branches are counted from the lowest at each wavevector.", "The phonons' mesh has 1,089 wavevectors, and a listed mode's share of the heat is that of all its equivalent wavevectors together. The modes nearest Γ also stand for the longer waves that the mesh misses, so their shares, and those of the lowest frequencies, depend on the mesh.", "Tunnelling between branches is in the conductivity, and is left out of the shares of the heat and of the medians.", "The grains' walls are taken to scatter every phonon. The values by axis within one grain have the bulk crystal's tunnelling.", "Wavevectors q are in the reciprocal axes of the conventional cell.", "The remaining notes are on the crystal's structure and ground state.", "The gap in r²SCAN is typically 20 to 30% too narrow, by our tests."], "structure": {"cell": {"a": 4.871, "c": 5.461}, "sites": [["Sr", "1a", 0, 0, 0], ["As", "2d", "1/3", "2/3", 0.5], ["O", "6k", 0.3829, 0, 0.31]], "relaxed_in": "r²SCAN", "starting_structure": "a calculated one from the Materials Project"}, "values": {"conductivity_W_per_m_K": 13, "conductivity_by_axis_W_per_m_K": {"a": 16, "b": 16, "c": 6.8}, "isotopically_pure_conductivity_W_per_m_K": 13, "conductivity_in_100_nm_grains_W_per_m_K": 9.2, "conductivity_by_axis_within_one_100_nm_grain_W_per_m_K": {"a": 12, "b": 12, "c": 4.2}, "frequency_below_which_heat_is_carried_in_100_nm_grains_cm-1": {"50%": 117, "90%": 368}, "percent_of_heat_by_the_lowest_three_branches_in_100_nm_grains": 57, "lattice_thermal_diffusivity_mm2_per_s": 5.6, "isochoric_heat_capacity_MJ_per_m3_K": 2.33, "heat_carriers": {"median_free_path_nm": 30, "median_speed_km_per_s": 3.5, "median_lifetime_ps": 9.8, "percent_of_heat_capacity_that_carries_half_the_heat": 3.3}, "heat_carriers_along_the_best_direction": {"median_speed_km_per_s": 2.8, "median_lifetime_ps": 9.3, "percent_of_heat_capacity_that_carries_half_the_heat": 2.1}, "heat_carriers_along_the_worst_direction": {"median_speed_km_per_s": 2.1, "median_lifetime_ps": 13, "percent_of_heat_capacity_that_carries_half_the_heat": 0.65}, "frequency_below_which_heat_is_carried_cm-1": {"50%": 94, "90%": 344}, "percent_of_heat_by_frequency_cm-1": {"0 to 50": 13, "50 to 100": 41, "100 to 150": 19, "150 to 200": 5, "200 to 250": 7, "250 to 300": 2, "300 to 350": 5, "350 to 400": 4, "400 to 450": 2, "over 450": 3}, "percent_of_heat_by_branch": {"1": 18, "2": 21, "3": 29, "4": 4, "5": 2, "6": 4, "7 to 27": 22}, "modes_that_carry_the_most_heat": [{"branch": 3, "at": "q = (1/11, 0, 0)", "equivalent_wavevectors": 6, "frequency_cm-1": 55, "speed_km_per_s": 7.5, "lifetime_ps": 47, "percent_of_heat": 7.4}, {"branch": 3, "at": "q = (1/11, 0, 1/9)", "equivalent_wavevectors": 12, "frequency_cm-1": 63, "speed_km_per_s": 6.8, "lifetime_ps": 15, "percent_of_heat": 3.5}, {"branch": 3, "at": "q = (0, 0, 1/9)", "equivalent_wavevectors": 2, "frequency_cm-1": 38, "speed_km_per_s": 5.5, "lifetime_ps": 96, "percent_of_heat": 2.8}, {"branch": 2, "at": "q = (1/11, 0, 1/9)", "equivalent_wavevectors": 12, "frequency_cm-1": 37, "speed_km_per_s": 3.6, "lifetime_ps": 42, "percent_of_heat": 2.7}, {"branch": 1, "at": "q = (1/11, 0, 1/9)", "equivalent_wavevectors": 12, "frequency_cm-1": 36, "speed_km_per_s": 4.1, "lifetime_ps": 24, "percent_of_heat": 2.0}, {"branch": 3, "at": "q = (1/11, 1/11, 0)", "equivalent_wavevectors": 6, "frequency_cm-1": 92, "speed_km_per_s": 6.6, "lifetime_ps": 18, "percent_of_heat": 1.6}, {"branch": 3, "at": "q = (1/11, 1/11, 1/9)", "equivalent_wavevectors": 6, "frequency_cm-1": 87, "speed_km_per_s": 5.5, "lifetime_ps": 18, "percent_of_heat": 1.1}, {"branch": 2, "at": "q = (1/11, 0, 0)", "equivalent_wavevectors": 6, "frequency_cm-1": 33, "speed_km_per_s": 4.5, "lifetime_ps": 19, "percent_of_heat": 1.1}], "heat_capacity_weighted_anharmonic_linewidth_percent_of_frequency": 0.97, "cubic_forces_at_classical_thermal_displacements_percent_of_harmonic": 11, "four_phonon_percent_of_heat_carrying_phonons_scattering": 5, "tunnelling_percent_of_conductivity": 2}, "ground_state": {"method": "r²SCAN", "program": "dft", "energy_above_hull_meV_per_atom": 0, "magnetic_order": "none"}, "notes_on_the_results": {"notes": ["The conductivity would be 5% higher without four-phonon scattering, and 1% lower in the relaxation-time approximation.", "Our own correction for the longest sound waves, which phono3py's mesh samples poorly, gives 9% of the conductivity.", "By the fitted force constants, the lowest optical mode at Γ is 128 cm⁻¹, moving the atoms mostly perpendicular to c, with 73% of its kinetic energy on Sr, 15% on As and 11% on O; and the lowest mode of the waves that double the cell, at A, is 72 cm⁻¹, moving the atoms mostly perpendicular to c, with 61% of its kinetic energy on As and 39% on O.", "A separate calculation of its harmonic spectrum, by frozen waves, found no imaginary mode at its own wavevectors."]}, "run_times": {"this_property": ["Drawing of randomly displaced supercells: 1 s on 4 vCPUs (AMD EPYC).", "r²SCAN single point, 102 runs: from 8 s (27 atoms, 9 k-points) to 27 s (45 atoms, 9 k-points) on 4 vCPUs (AMD EPYC), summing to 27 min.", "r²SCAN single point, 2 runs (45 atoms, 12 k-points): 8 to 10 s each on 16 vCPUs (AMD EPYC).", "r²SCAN DFPT permittivity and Born charges with their ground state (9 atoms, 96 k-points, further k-points of its own for the field's response): 14 s on 4 vCPUs (AMD EPYC).", "phono3py and FourPhonon, phonon Boltzmann transport with three-phonon scattering and randomly sampled four-phonon processes, after a fit of force constants to given forces (9 atoms, 1,089 three-phonon q-points): 3.9 min on 16 vCPUs (Intel Xeon).", "Together these used 3.0 vCPU-hours."]}}